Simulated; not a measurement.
{"formula": "Y2ZnAl2", "space_group": "C2/m", "property": "relaxed structure and formation energy", "method": {"name": "r²SCAN", "program": "dft", "known_error": "On alloys and other crystals with few anions or none in our tests, it missed measured formation enthalpies by 0.05 eV per atom and volumes by 1.5% on average. Its competing phases and elements may have used any of our builds. Put on one zero, their energies agreed within 0.13 meV per atom in nine of ten, but about one magnetic run in fifty ended in another state."}, "notes": ["A learned potential took the relaxation's first steps, and DFT finished it. No distortion of lower symmetry was looked for, except any that an order of spins or orbitals brings, so the crystal may be unstable against one.", "The hull is built from a list of measured and predicted phases of these elements, in the same method. Most of those were relaxed by a learned potential and then loosely by DFT, which in a few left the potential's cell as it was.", "In our tests the cohesive energies of 22 transition metals missed by 0.4 eV per atom on average, and a compound carries its elements' errors in proportion.", "The states at the Fermi level are averaged over about 0.1 eV.", "A label such as Y1 counts that element's sites, in the structure's order.", "The formation energy is relative to hcp Y (ferromagnetic in r²SCAN, unlike the real metal; the moments lower that metal by about 40 meV per Y atom), hcp Zn and fcc Al.", "Our list of phases has no other structure of this formula, so none was compared.", "r²SCAN can give a metal moments that are too large, or that the real one lacks, and can choose the wrong order."], "caution": "Some of these results are doubtful; see the notes after them.", "values": {"formation_energy_eV_per_atom": -0.504, "energy_above_hull_meV_per_atom": 0, "cohesive_energy_eV_per_atom": 3.88, "band_gap_eV": 0.0, "states_at_fermi_level_per_eV_per_atom": 0.43, "unenhanced_sommerfeld_coefficient_mJ_per_K2_per_mol_of_atoms": 1.0, "density_g_per_cm3": 4.43, "volume_Å3_per_atom": 22.3, "magnetic_order": "ferromagnetic", "kind_of_order_is_decided_in_this_method": false, "net_moment_μB_per_formula_unit": 0.56, "dimensions_of_bonding": 3, "is_polar": false, "nearest_neighbours_Å": {"Zn–Al": 2.56, "Y–Al": 3.06}, "neighbours": {"Y1": "7 Al at 3.06 to 3.34 Å, 4 Zn (2 at 3.14, 1 at 3.17 and 1 at 3.26 Å) and 2 Y at 3.69 and 3.72 Å", "Y2": "6 Al (2 at 3.10, 3 at 3.15 and 1 at 3.18 Å), 2 Zn at 3.31 Å and 4 Y (1 at 3.52, 1 at 3.69 and 2 at 3.72 Å)", "Zn": "4 Al (2 at 2.56, 1 at 2.58 and 1 at 2.82 Å) and 6 Y at 3.14 to 3.31 Å", "Al1": "3 Zn (2 at 2.56 and 1 at 2.82 Å), 1 Al at 2.71 Å and 6 Y at 3.12 to 3.34 Å", "Al2": "1 Zn at 2.58 Å, 1 Al at 2.66 Å (Zn–Al–Al 112°) and 7 Y (2 at 3.06, 2 at 3.10 and 3 at 3.15 Å)"}, "shortest_distances_of_other_pairs_Å": {"Zn–Zn": 3.75}, "lowest_mixture_of_other_formulas": [{"formula": "YAl2", "space_group": "Fd-3m", "share_of_atoms": 0.6, "formation_energy_eV_per_atom": -0.581, "structure_is_from": "the Materials Project"}, {"formula": "YZn", "space_group": "Pm-3m", "share_of_atoms": 0.4, "formation_energy_eV_per_atom": -0.385, "structure_is_from": "the Materials Project"}], "energy_above_that_mixture_meV_per_atom": -2}, "structure": {"cell": {"a": 10.749, "b": 4.436, "c": 10.557, "beta": 117.63}, "sites": [["Y", "4i", 0.0127, 0, 0.3302], ["Y", "4i", 0.1842, 0, 0.0974], ["Zn", "4i", 0.2738, 0, 0.653], ["Al", "4i", 0.3579, 0, 0.4366], ["Al", "4i", 0.4864, 0, 0.119]], "relaxed_in": "r²SCAN", "before_relaxation": {"source": "a calculated one from the Alexandria database", "space_group": "C2/m", "cell": {"a": 10.733, "b": 4.47, "c": 10.547, "beta": 117.28}, "sites": [["Y", "4i", 0.0165, 0, 0.3323], ["Y", "4i", 0.1834, 0, 0.0967], ["Zn", "4i", 0.2738, 0, 0.6555], ["Al", "4i", 0.3585, 0, 0.4341], ["Al", "4i", 0.4837, 0, 0.119]]}}, "notes_on_the_results": {"notes": ["The relaxed crystal is itself among the listed phases, one from Alexandria.", "The magnetic order is undecided, since the lowest states are too close to rank with confidence."]}, "run_times": {"relaxation_and_ground_state": ["The learned potential PET-MAD, first guess at the structure, which DFT may not use (10 atoms): 12 s on 4 vCPUs (AMD EPYC).", "r²SCAN single point, 2 runs (10 atoms): 12 s (192 k-points, light settings) and 15 s (50 k-points, spin-polarised) on 4 vCPUs (AMD EPYC).", "r²SCAN single point, 19 runs (spin-polarised): from 7 s (10 atoms, 192 k-points, light settings) to 54 s (20 atoms, 96 k-points, light settings) on 16 vCPUs (AMD EPYC), summing to 7.7 min.", "r²SCAN relaxation, 2 runs (spin-polarised): 24 s (10 atoms, 200 k-points, 6 steps) and 43 s (20 atoms, 256 k-points, 4 steps) on 16 vCPUs (AMD EPYC).", "r²SCAN single point with band energies (10 atoms, 512 k-points, bands at 278 k-points, spin-polarised): 37 s on 16 vCPUs (AMD EPYC).", "Together these used 2.6 vCPU-hours."]}}